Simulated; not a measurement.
{"formula": "C5H5AlBr3N", "space_group": "P2_1/c", "property": "effective masses", "method": {"name": "r²SCAN+rVV10 without spin–orbit coupling or phonons, as the bare bands' conductivity masses, averaged over each edge's carriers at 300 K", "program": "The DFT code and BoltzTraP2 26.3.1"}, "notes": ["A carrier's mass is the harmonic mean over directions.", "The distance to the next band is the least at one k-point, among the states within 0.1 eV of the edge.", "A density-of-states mass gives the effective density of states at 300 K, and can lie under the conductivity mass where a band isn't parabolic.", "Values are capped at 50 mₑ. A heavier mass is only rough, and the interpolation's noise can make it far too light.", "Coordinates of k are in the reciprocal axes of the conventional cell.", "The remaining notes are on the crystal's structure and ground state.", "In a crystal of molecules, the gap in r²SCAN+rVV10 was typically 35 to 45% narrower than by G₀W₀ in our tests."], "structure": {"cell": {"a": 6.618, "b": 16.008, "c": 10.114, "beta": 116.87}, "sites": [["N", "4e", 0.2283, 0.1972, 0.2203], ["H", "4e", 0.1088, 0.7128, 0.4302], ["H", "4e", 0.1048, 0.5379, 0.7147], ["H", "4e", 0.2026, 0.5624, 0.4368], ["H", "4e", 0.4393, 0.6703, 0.1303], ["H", "4e", 0.4956, 0.0179, 0.3712], ["Al", "4e", 0.3054, 0.1864, 0.7182], ["C", "4e", 0.0182, 0.1675, 0.1359], ["C", "4e", 0.0314, 0.5836, 0.3678], ["C", "4e", 0.1399, 0.0283, 0.2167], ["C", "4e", 0.3565, 0.0589, 0.304], ["C", "4e", 0.3946, 0.1436, 0.304], ["Br", "4e", 0.029, 0.1248, 0.5126], ["Br", "4e", 0.3379, 0.1266, 0.9325], ["Br", "4e", 0.3494, 0.6865, 0.7841]], "relaxed_in": "r²SCAN+rVV10", "starting_structure": "a measured one from the Crystallography Open Database"}, "values": {"electron_mass_mₑ": 12, "electron_masses_by_direction_mₑ": {"at 11° from a": 7.3, "at 11° from the normal to the ab plane": 17, "along b": 22}, "electron_density_of_states_mass_mₑ": 6.6, "effective_density_of_conduction_states_at_300_K_per_cm3": 4.2e+20, "conduction_bottom_at": "zone-boundary point k = (0.5, 0, 0)", "distance_to_the_next_conduction_band_eV": 0.0, "hole_mass_mₑ": 7.5, "hole_masses_by_direction_mₑ": {"at 10° from a": 3.2, "at 10° from the normal to the ab plane": 14, "along b": "over 50"}, "hole_density_of_states_mass_mₑ": 9.9, "effective_density_of_valence_states_at_300_K_per_cm3": 7.9e+20, "valence_top_at": "zone-boundary point k = (0.5, 0, 0)", "distance_to_the_next_valence_band_eV": 0.0}, "ground_state": {"method": "r²SCAN+rVV10", "program": "dft", "energy_above_hull_meV_per_atom": 148, "magnetic_order": "none"}, "notes_on_the_results": {"notes": ["Holes, whose edge lies at the zone-boundary point k = (0.5, 0, 0): 3.18 mₑ at 10° from a, 14.2 at 10° from the normal to the ab plane and 60 along b, with a harmonic mean of 7.47. Their density-of-states mass, with all bands and valleys, is 9.93 mₑ. At the edge's own wavevector, the next band lies 0.02 eV lower. Among the states within 0.1 eV of the edge, that vertical distance falls to zero."], "on_the_method": {"known_error": "We have no test on crystals of molecules or on bands as narrow as its electrons' and holes', whose masses depend strongly on the functional, and whose real carriers often hop as small polarons."}}, "run_times": {"this_property": ["r²SCAN+rVV10 single point with band energies, 6 runs (60 atoms, 12 k-points): from 13 s (bands at 1 k-point) to 2.2 min (bands at 320 k-points) on 16 vCPUs, summing to 6.4 min.", "BoltzTraP2, band interpolation and Boltzmann transport (60 atoms, 16 bands, 360 irreducible k-points): 5 s on 4 vCPUs (AMD EPYC).", "Together these used 1.7 vCPU-hours."]}}